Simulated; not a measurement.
{"formula": "MoTe2O7", "space_group": "P2_1/c", "property": "band gap", "method": {"name": "HSE06, without phonons or spin–orbit coupling, but for the values that name the coupling", "program": "dft"}, "notes": ["HSE06's band edges were sought on its k-mesh, at points where the ground state's bands lie at or near their edges, and where its own levels pointed to a narrower gap. So a place that symmetry doesn't fix is usually taken from those bands, and is only rough.", "The change that spin–orbit coupling makes to the gap is from HSE06 made self-consistent with it.", "Coordinates of k are in the reciprocal axes of the conventional cell."], "structure": {"cell": {"a": 4.32, "b": 8.768, "c": 15.916, "beta": 95.76}, "sites": [["Mo", "4e", 0.1236, 0.1348, 0.0679], ["Te", "4e", 0.1597, 0.5379, 0.7747], ["Te", "4e", 0.3007, 0.7008, 0.1096], ["O", "4e", 0.0302, 0.6053, 0.55], ["O", "4e", 0.0333, 0.1742, 0.5635], ["O", "4e", 0.0604, 0.1016, 0.1845], ["O", "4e", 0.0939, 0.1461, 0.356], ["O", "4e", 0.4212, 0.6579, 0.6945], ["O", "4e", 0.4267, 0.5256, 0.1898], ["O", "4e", 0.4808, 0.6267, 0.4322]], "relaxed_in": "r²SCAN", "starting_structure": "a measured one from the Crystallography Open Database"}, "values": {"band_gap_eV": 4.04, "gap_type": "indirect", "valence_top_at": "near k = (0, 0.17, 0)", "conduction_bottom_at": "near k = (0.41, 0, 0.03)", "least_direct_gap_eV": 4.1, "least_direct_gap_at": "Γ", "band_gap_with_spin_orbit_eV": 4.02, "least_direct_gap_with_spin_orbit_eV": 4.08}, "ground_state": {"method": "r²SCAN", "program": "dft", "energy_above_hull_meV_per_atom": 0, "band_gap_eV": 3.16, "band_gap_with_spin_orbit_eV": 3.14, "magnetic_order": "none"}, "notes_on_the_results": {"on_the_method": {"known_error": "In our tests on 35 oxides of early transition metals to which it gave over 4 eV, HSE06's gap was always wider than the measured one, mostly an edge of absorption, by 1.0 eV on average."}}, "run_times": {"this_property": ["HSE06 single point with band energies (40 atoms, 18 k-points, bands at 9 k-points): 46 s on 32 vCPUs (AMD EPYC).", "HSE06 single point with band energies (40 atoms, 8 k-points, bands at 2 k-points): 46 s on 16 vCPUs (AMD EPYC).", "HSE06+SOC single point with band energies (40 atoms, 8 k-points, bands at 2 k-points): 8.1 min on 8 vCPUs (AMD EPYC).", "Together these used 1.7 vCPU-hours."]}}